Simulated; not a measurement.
{"material": "amorphous SiO₂/largely crystalline HfO₂ with an oxide layer of 75% Al and 25% Ba", "family": "dipole layers between amorphous silica and largely crystalline hafnia", "design": {"dopant": "Ba", "codopant": "Al", "share": 75}, "added_cations_1e14_per_cm2": {"Al": 5.44, "Ba": 1.81}, "method": "Learned potentials made this structure. NEP89 quenched the two films, and PET-MAD relaxed them, and then, with every mass set to 25 u, melted the middle of the stack at 5000 K, held it at 3200 K for 4.5 ps, cooled it to 1400 K in 9 ps and then to 100 K, and relaxed it. r²SCAN at 500 eV (PAW, Γ point, dipole correction) then relaxed it for up to 12 steps, towards 0.12 eV/Å. Atoms tagged 0 stayed where the potentials put them, and those tagged 2 moved as one body. The undoped stacks' and crystalline oxides' values were calculated beforehand in the DFT code, with the same PAW files. A threshold shift is the vacuum step of a blank, which is the same stack with a layer of HfO₂, less this stack's.", "check_against_measurements": "This method missed its check: for six elements, differences between mean shifts were 0.32 V off, where 0.25 was allowed and predicting no change gives 0.44. That supports a large change's direction, and not its size. The other quantities are unchecked. Measured with Al alone, in other stacks: +40 mV for each 10¹⁴/cm² (Suarez-Segovia et al., IEEE Electron Device Letters), and +0.12 V for 0.56 nm of its oxide (Zheng et al., IEEE Transactions on Electron Devices, 2022). No measured shift was compared for Ba.", "limits": "There is no silicon channel, gate metal or fixed charge, and the layer was put at the interface by hand. The potentials have no explicit long-range electrostatics. PET-MAD's energies favour large dipoles more than r²SCAN's do, so it probably exaggerates differences between layers. The slab's free faces can set its gap. The melt's height is fixed by an assumed volume for each oxide, which the added thickness mostly repeats.", "note": "This is one small glass. Its step scatters from glass to glass by 0.6 to 1.2 V, depending on the layer, so only the mean of many is a prediction. A state's shares are as the DFT code divides it among the atoms, and another division would give other shares.", "zero_of_the_shifts": "The blank only adds HfO₂ to HfO₂, which should shift nothing, yet its vacuum step lies 0.26 ± 0.05 V from that of the stack with no layer, for an unknown cause. So the zero of these shifts is unsure by about that much, and those from the blank were mostly more negative than the measured ones.", "threshold_shift_of_all_cells_V": {"mean": -0.43, "standard_error": 0.08, "cells": 127, "mean_from_the_stack_with_no_layer": -0.165}, "r2SCAN": {"vacuum_step_hafnia_less_silica_eV": 0.415, "slab_gap_eV": 3.524, "highest_filled_state_shares": {"Si": 0.0, "O": 0.96, "Hf": 0.04, "Al": 0.0, "Ba": 0.0}, "lowest_empty_state_shares": {"Si": 0.34, "O": 0.65, "Hf": 0.0, "Al": 0.0, "Ba": 0.01}, "threshold_shift_V": -2.031, "largest_force_left_eV_per_angstrom": 0.04, "dopants": {"Al": {"effective_coordination_number": 4.15, "oxygen_bond_angstrom": 1.787, "share_of_its_oxygens_on_Si": 0.45, "share_of_its_oxygens_on_Hf": 0.55}, "Ba": {"effective_coordination_number": 6.79, "oxygen_bond_angstrom": 2.712, "share_of_its_oxygens_on_Si": 0.87, "share_of_its_oxygens_on_Hf": 0.2}}, "Si_O_Si_bridges": 40, "oxygens_on_one_Si": 15, "O_O_bonds": 0}, "structure_from_the_learned_potentials": {"cell_angstrom": [10.5, 10.5, 29.0], "elements": "Si O Si O O O O O O Si O O O O Si Si O Si O Si O O O O Si O Si Si O O Si O O Si Si Si O O O Si O Si O O O Si Si Si Si O O O O O O O O O O O Si Si O O Si O O Si O O O O Hf O O O O O O O O O O O Hf Hf Hf O Hf O O O O O Hf Hf O O Hf O Hf O O O Hf O O O O Hf Hf O O Hf O O O O Hf Hf O O Hf Hf O O Hf O O Hf O O O Hf Hf O O O Hf O Hf O Hf O O O O Al O O Al Al Al Ba O O O O Ba O Al Al O", "tags": "1110101011001010111000011000011000001001101011011110011011100010000111001111212221121112122211122121222212112221222121112112111221111221122122221111111111111111111", "positions_angstrom": [[4.688, 9.551, 11.916], [10.49, 0.972, 10.497], [2.345, 3.185, 12.265], [9.895, 1.526, 6.328], [6.464, 2.653, 12.597], [2.95, 8.216, 5.606], [1.513, 2.314, 13.311], [3.954, 6.67, 9.03], [8.423, 3.085, 14.346], [2.808, 5.565, 13.868], [7.539, 0.433, 5.559], [5.524, 9.154, 5.531], [1.477, 7.56, 11.784], [8.316, 4.594, 7.971], [6.998, 8.423, 10.679], [4.426, 3.384, 8.854], [2.072, 4.79, 12.579], [7.267, 3.996, 8.993], [1.895, 2.741, 10.707], [0.412, 2.685, 6.871], [1.203, 8.597, 7.517], [1.874, 0.763, 8.495], [1.94, 2.366, 6.454], [7.711, 4.967, 12.739], [8.612, 6.247, 12.296], [10.326, 4.081, 6.306], [7.068, 9.426, 6.001], [8.041, 10.284, 8.6], [0.317, 2.795, 8.5], [6.079, 7.833, 9.518], [10.308, 8.849, 16.467], [9.375, 7.399, 7.551], [2.1, 6.208, 7.1], [9.219, 7.242, 5.934], [4.06, 9.236, 6.26], [2.875, 1.327, 7.305], [10.051, 9.815, 17.791], [3.12, 4.274, 8.525], [8.546, 5.795, 5.608], [7.089, 3.742, 13.713], [3.986, 8.801, 13.199], [1.636, 7.568, 6.327], [7.947, 7.244, 11.169], [5.764, 4.244, 8.5], [7.741, 3.449, 10.321], [5.083, 2.263, 11.837], [8.265, 1.59, 6.436], [4.525, 8.16, 9.216], [0.619, 6.753, 10.721], [4.866, 2.798, 10.307], [7.757, 9.79, 10.116], [0.289, 7.352, 5.401], [3.415, 0.221, 6.261], [9.966, 5.791, 11.429], [4.001, 9.025, 10.504], [9.588, 9.929, 8.265], [9.029, 7.134, 13.532], [6.214, 9.011, 11.944], [3.902, 2.998, 12.62], [7.849, 1.303, 8.015], [10.303, 8.498, 8.314], [2.657, 5.803, 8.574], [1.467, 5.883, 9.663], [7.112, 9.356, 7.633], [8.732, 4.411, 6.427], [4.313, 8.902, 7.811], [8.168, 8.371, 5.399], [1.032, 1.745, 9.594], [4.778, 0.659, 11.903], [10.408, 7.966, 9.844], [4.19, 2.051, 7.951], [7.878, 3.098, 5.935], [3.897, 0.94, 17.628], [2.94, 4.513, 15.059], [0.773, 8.144, 19.911], [2.607, 2.264, 18.501], [0.689, 4.277, 23.6], [3.982, 5.362, 19.928], [4.191, 4.278, 23.6], [0.69, 9.527, 23.6], [9.442, 1.868, 21.59], [2.305, 10.23, 18.046], [6.485, 7.835, 14.586], [7.69, 9.526, 23.599], [7.018, 2.009, 17.778], [1.455, 0.789, 14.672], [5.834, 9.339, 19.507], [4.192, 9.526, 23.6], [2.504, 9.117, 19.692], [5.941, 9.843, 21.78], [5.939, 1.87, 21.591], [9.442, 9.843, 21.779], [7.994, 1.231, 16.381], [6.249, 7.584, 18.477], [4.3, 6.604, 18.33], [2.44, 8.376, 23.171], [4.187, 7.086, 23.538], [1.595, 9.887, 13.249], [9.442, 3.126, 23.173], [8.224, 6.26, 16.264], [4.191, 5.711, 22.07], [7.693, 4.277, 23.601], [7.693, 7.084, 23.54], [4.192, 1.836, 23.547], [9.514, 9.076, 19.652], [2.44, 4.595, 21.782], [3.149, 1.033, 15.8], [4.204, 8.112, 19.737], [9.442, 4.59, 21.778], [5.941, 3.126, 23.174], [9.442, 8.375, 23.171], [7.883, 5.231, 19.993], [0.691, 7.084, 23.544], [4.192, 0.464, 22.074], [2.435, 7.122, 21.586], [2.388, 7.459, 18.116], [0.692, 1.836, 23.546], [3.096, 4.87, 17.661], [7.581, 6.021, 18.048], [0.804, 1.234, 18.226], [2.443, 1.874, 21.592], [9.062, 8.87, 15.504], [8.914, 3.459, 19.788], [2.441, 3.128, 23.175], [4.13, 0.111, 19.927], [0.242, 2.96, 19.128], [2.395, 4.157, 19.363], [5.942, 4.594, 21.782], [5.942, 7.119, 21.588], [4.556, 4.203, 16.195], [7.691, 9.724, 20.044], [0.878, 5.457, 19.647], [9.21, 7.294, 18.733], [7.692, 0.461, 22.073], [0.69, 5.713, 22.07], [9.932, 0.875, 14.002], [5.795, 0.166, 17.964], [7.691, 1.834, 23.542], [0.692, 0.463, 22.074], [0.55, 0.189, 19.984], [7.693, 5.71, 22.071], [9.444, 7.119, 21.588], [5.941, 8.376, 23.17], [2.442, 9.847, 21.783], [4.241, 6.208, 13.52], [7.868, 1.812, 19.548], [1.252, 9.308, 15.783], [4.838, 7.565, 14.498], [8.028, 3.816, 17.937], [0.262, 1.662, 16.288], [2.15, 7.71, 16.238], [0.563, 6.892, 18.634], [2.224, 8.296, 13.158], [9.744, 9.594, 12.321], [0.398, 7.318, 16.832], [1.973, 6.977, 14.388], [5.648, 5.424, 17.313], [3.936, 7.574, 16.07], [9.646, 2.931, 11.982], [5.099, 2.61, 17.272], [9.198, 1.767, 15.296], [8.092, 7.472, 15.041], [5.97, 4.098, 14.782]]}, "structure_after_r2SCAN": {"cell_angstrom": [10.5, 10.5, 29.0], "elements": "Si O Si O O O O O O Si O O O O Si Si O Si O Si O O O O Si O Si Si O O Si O O Si Si Si O O O Si O Si O O O Si Si Si Si O O O O O O O O O O O Si Si O O Si O O Si O O O O Hf O O O O O O O O O O O Hf Hf Hf O Hf O O O O O Hf Hf O O Hf O Hf O O O Hf O O O O Hf Hf O O Hf O O O O Hf Hf O O Hf Hf O O Hf O O Hf O O O Hf Hf O O O Hf O Hf O Hf O O O O Al O O Al Al Al Ba O O O O Ba O Al Al O", "tags": "1110101011001010111000011000011000001001101011011110011011100010000111001111212221121112122211122121222212112221222121112112111221111221122122221111111111111111111", "positions_angstrom": [[4.626, 9.605, 11.877], [10.45, 0.982, 10.472], [2.275, 3.279, 12.182], [9.895, 1.526, 6.328], [6.386, 2.706, 12.572], [2.95, 8.216, 5.606], [1.381, 2.469, 13.217], [3.954, 6.67, 9.03], [8.318, 3.288, 14.272], [2.616, 5.703, 13.723], [7.539, 0.433, 5.559], [5.524, 9.154, 5.531], [1.495, 7.603, 11.696], [8.316, 4.594, 7.971], [6.948, 8.466, 10.646], [4.426, 3.384, 8.854], [2.0, 4.9, 12.384], [7.264, 3.975, 8.976], [1.89, 2.748, 10.644], [0.412, 2.685, 6.871], [1.203, 8.597, 7.517], [1.874, 0.763, 8.495], [1.94, 2.366, 6.454], [7.565, 5.049, 12.584], [8.539, 6.293, 12.217], [10.326, 4.081, 6.306], [7.068, 9.426, 6.001], [8.041, 10.284, 8.6], [0.317, 2.795, 8.5], [6.05, 7.869, 9.484], [10.04, 9.048, 16.26], [9.375, 7.399, 7.551], [2.1, 6.208, 7.1], [9.219, 7.242, 5.934], [4.06, 9.236, 6.26], [2.875, 1.327, 7.305], [9.761, 10.02, 17.556], [3.12, 4.274, 8.525], [8.546, 5.795, 5.608], [6.961, 3.87, 13.634], [3.87, 8.916, 13.15], [1.636, 7.568, 6.327], [7.92, 7.295, 11.079], [5.764, 4.244, 8.5], [7.712, 3.304, 10.252], [5.006, 2.309, 11.838], [8.265, 1.59, 6.436], [4.495, 8.167, 9.214], [0.6, 6.771, 10.695], [4.823, 2.828, 10.307], [7.708, 9.842, 10.112], [0.289, 7.352, 5.401], [3.415, 0.221, 6.261], [9.923, 5.838, 11.4], [3.953, 9.06, 10.468], [9.588, 9.929, 8.265], [8.9, 7.184, 13.461], [6.138, 9.029, 11.901], [3.812, 3.048, 12.593], [7.849, 1.303, 8.015], [10.303, 8.498, 8.314], [2.657, 5.803, 8.574], [1.439, 5.901, 9.627], [7.112, 9.356, 7.633], [8.732, 4.411, 6.427], [4.313, 8.902, 7.811], [8.168, 8.371, 5.399], [1.014, 1.738, 9.588], [4.728, 0.705, 11.868], [10.376, 7.982, 9.835], [4.19, 2.051, 7.951], [7.878, 3.098, 5.935], [3.63, 1.14, 17.516], [2.689, 4.608, 14.872], [0.432, 8.367, 19.672], [2.309, 2.499, 18.308], [0.342, 4.564, 23.353], [3.655, 5.591, 19.7], [3.844, 4.564, 23.353], [0.343, 9.813, 23.353], [9.095, 2.155, 21.344], [1.998, 10.446, 17.851], [6.294, 7.965, 14.473], [7.343, 9.812, 23.352], [6.756, 2.156, 17.574], [1.289, 0.937, 14.545], [5.514, 9.522, 19.311], [3.845, 9.813, 23.353], [2.17, 9.316, 19.498], [5.594, 10.13, 21.533], [5.592, 2.157, 21.344], [9.095, 10.13, 21.532], [7.781, 1.373, 16.2], [5.935, 7.789, 18.264], [3.99, 6.821, 18.11], [2.093, 8.662, 22.924], [3.84, 7.372, 23.291], [1.477, 10.037, 13.095], [9.094, 3.413, 22.926], [8.011, 6.368, 16.09], [3.844, 5.998, 21.823], [7.346, 4.563, 23.354], [7.346, 7.371, 23.294], [3.845, 2.123, 23.3], [9.181, 9.309, 19.433], [2.093, 4.882, 21.535], [2.95, 1.195, 15.642], [3.867, 8.326, 19.512], [9.094, 4.877, 21.531], [5.594, 3.412, 22.926], [9.094, 8.662, 22.924], [7.536, 5.446, 19.755], [0.344, 7.371, 23.297], [3.845, 0.751, 21.828], [2.088, 7.408, 21.339], [2.06, 7.654, 17.914], [0.344, 2.122, 23.299], [2.807, 5.079, 17.435], [7.268, 6.225, 17.849], [0.529, 1.464, 18.047], [2.096, 2.16, 21.345], [8.824, 9.057, 15.249], [8.6, 3.672, 19.574], [2.094, 3.414, 22.928], [3.803, 0.341, 19.678], [-0.072, 3.198, 18.897], [2.063, 4.396, 19.14], [5.595, 4.88, 21.535], [5.595, 7.406, 21.341], [4.313, 4.36, 16.028], [7.356, 9.908, 19.819], [0.533, 5.685, 19.416], [8.875, 7.526, 18.496], [7.345, 0.748, 21.826], [0.343, 6.0, 21.823], [9.741, 1.039, 13.844], [5.518, 0.349, 17.765], [7.344, 2.121, 23.295], [0.345, 0.75, 21.826], [0.2, 0.423, 19.756], [7.346, 5.997, 21.824], [9.097, 7.405, 21.341], [5.594, 8.663, 22.923], [2.095, 10.134, 21.536], [4.067, 6.338, 13.449], [7.587, 1.985, 19.344], [1.001, 9.473, 15.584], [4.654, 7.688, 14.437], [7.711, 3.982, 17.734], [0.074, 1.854, 16.093], [1.864, 7.864, 16.071], [0.211, 7.111, 18.413], [2.111, 8.45, 13.057], [9.579, 9.644, 12.334], [0.092, 7.508, 16.608], [1.767, 7.105, 14.247], [5.355, 5.65, 17.077], [3.664, 7.762, 15.934], [9.577, 2.973, 11.941], [4.836, 2.808, 17.138], [9.015, 1.917, 15.165], [7.899, 7.592, 14.902], [5.793, 4.228, 14.648]]}, "run_times": ["melt and quench of 2 cells with the learned potential PET-MAD, 64 runs (163 atoms): 2,420 to 5,878 s each on 4 vCPUs (AMD EPYC, Intel Xeon).", "r²SCAN relaxation, 127 runs (163 atoms): 106 to 1,000 s each on 16 vCPUs (AMD EPYC, Intel Xeon).", "HSE06 single point, 4 runs (163 atoms): 404 to 1,352 s each on 16 vCPUs (AMD EPYC, Intel Xeon)."]}